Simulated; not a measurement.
{"formula": "Y4Rh7As6", "space_group": "Im-3m", "property": "relaxed structure and formation energy", "method": {"name": "r²SCAN", "program": "dft", "known_error": "On compounds other than oxides and halides in our tests, it missed measured formation enthalpies by 0.06 eV per atom and volumes by 1.6% on average. Its competing phases and elements may have used any of our builds. Put on one zero, their energies agreed within 0.13 meV per atom in nine of ten, but about one magnetic run in fifty ended in another state."}, "notes": ["A learned potential took the relaxation's first steps, and DFT finished it. No distortion of lower symmetry was looked for, except any that an order of spins or orbitals brings, so the crystal may be unstable against one.", "The hull is built from a list of measured and predicted phases of these elements, in the same method. Most of those were relaxed by a learned potential and then loosely by DFT, which in a few left the potential's cell as it was.", "In our tests the cohesive energies of 22 transition metals missed by 0.4 eV per atom on average, and a compound carries its elements' errors in proportion.", "The states at the Fermi level are averaged over about 0.1 eV.", "A label such as Rh1 counts that element's sites, in the structure's order.", "The formation energy is relative to hcp Y (ferromagnetic in r²SCAN, unlike the real metal; the moments lower that metal by about 40 meV per Y atom), fcc Rh and black As (not its usual form).", "Our list of phases has no other structure of this formula, so none was compared."], "values": {"formation_energy_eV_per_atom": -1.096, "energy_above_hull_meV_per_atom": 8, "cohesive_energy_eV_per_atom": 5.32, "band_gap_eV": 0.0, "states_at_fermi_level_per_eV_per_atom": 0.4, "unenhanced_sommerfeld_coefficient_mJ_per_K2_per_mol_of_atoms": 0.95, "density_g_per_cm3": 8.67, "volume_Å3_per_atom": 17.2, "magnetic_order": "none", "dimensions_of_bonding": 3, "is_polar": false, "nearest_neighbours_Å": {"Rh–As": 2.57, "Y–Rh": 2.96}, "neighbours": {"Y": "6 Rh at 2.96 Å and 6 As at 3.01 Å [YAs₆ octahedron, angles 78 to 102°]", "Rh1": "6 As at 2.68 Å [RhAs₆ octahedron]", "Rh2": "4 As at 2.57 Å, 4 Rh at 2.96 Å and 4 Y at 2.96 Å", "As": "5 Rh (4 at 2.57 and 1 at 2.68 Å) and 4 Y at 3.01 Å"}, "lowest_mixture_of_other_formulas": [{"formula": "Y6Rh20As13", "space_group": "P-3", "share_of_atoms": 0.554, "formation_energy_eV_per_atom": -0.912, "structure_is_by_analogy": true}, {"formula": "Y3Rh7As4", "space_group": "C2/m", "share_of_atoms": 0.256, "formation_energy_eV_per_atom": -0.99, "structure_is_from": "Alexandria"}, {"formula": "YAs", "space_group": "Fm-3m", "share_of_atoms": 0.191, "formation_energy_eV_per_atom": -1.816, "structure_is_from": "the Materials Project"}], "energy_above_that_mixture_meV_per_atom": 8}, "structure": {"cell": {"a": 8.362}, "sites": [["Y", "8c", 0.25, 0.25, 0.25], ["Rh", "2a", 0, 0, 0], ["Rh", "12d", 0.25, 0, 0.5], ["As", "12e", 0.3203, 0, 0]], "relaxed_in": "r²SCAN", "before_relaxation": {"source": "a calculated one from the Alexandria database", "space_group": "Im-3m", "cell": {"a": 8.418}, "sites": [["Y", "8c", 0.25, 0.25, 0.25], ["Rh", "2a", 0, 0, 0], ["Rh", "12d", 0.25, 0, 0.5], ["As", "12e", 0.3195, 0, 0]]}}, "notes_on_the_results": {"notes": ["Through its 6 As, Y shares faces with 2 Rh, edges with 6 Y and 6 Rh, and corners with 6 Y (Y–As–Y 157°) and 12 Rh. Through its 6 As, Rh1 shares faces with 8 Y, and corners with 24 Rh (Rh–As–Rh 126°). Through its 4 As, Rh2 shares edges with 4 Y and 6 Rh, and corners with 8 Y and 4 Rh (Rh–As–Rh 126°).", "The relaxed crystal is itself among the listed phases, one from Alexandria.", "No lower state came from starting with parallel or opposed spins."]}, "run_times": {"relaxation_and_ground_state": ["The learned potential PET-MAD, first guess at the structure, which DFT may not use (17 atoms): 11 s on 4 vCPUs (AMD EPYC).", "r²SCAN single point, 8 runs (17 atoms): from 10 s (5×5×5 k-mesh, light settings) to 20 s (5×5×5 k-mesh, spin-polarised, light settings) on 4 vCPUs (AMD EPYC), summing to 2.1 min.", "r²SCAN single point, 2 runs (34 atoms, spin-polarised, light settings): 12 s (54 k-points) and 32 s (108 k-points) on 16 vCPUs (AMD EPYC).", "r²SCAN relaxation (17 atoms, 5×5×5 k-mesh, 4 steps): 10 s on 16 vCPUs (AMD EPYC).", "r²SCAN single point with band energies (17 atoms, 6×6×6 k-mesh, bands at 47 k-points): 9 s on 16 vCPUs (AMD EPYC).", "Together these used 26 vCPU-minutes."]}}